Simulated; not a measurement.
{"formula": "Mn2AlB2", "space_group": "Cmmm", "property": "barrier to an atom's migration", "of": {"atom": "B", "mechanism": "vacancy", "path": "the easiest that leads in all three directions"}, "method": {"name": "r²SCAN in a supercell, on paths from nudged elastic bands in the learned potential PET-OMat", "program": "The DFT code, with UPET 0.3.1 and ASE 3.30 for the paths", "known_error": ""}, "notes": ["The barrier is the least energy, above the lowest form of one isolated vacancy, at which the hops that were found join into one network in three directions. The energy to make the vacancy, its binding to other defects, and zero-point motion are left out.", "The supercell has 60 atoms and repeats every 8.9 Å, with the crystal's lattice held. The vacancy is neutral, since the crystal is a metal.", "The potential's own figures and the size corrections come from structures that the learned potential PET-OMat relaxed and DFT didn't. The potential was trained on PBE.", "Each energy has its own size correction, for the strain between the defect and its periodic copies, which the potential finds in a cell of 240 atoms.", "The limiting hop is that of DFT's path, and needn't be the one that sets the potential's own barrier.", "The search follows a limited number of forms and hops, and can miss a lower path.", "Fixed settings of the search for hops, unless a run says otherwise: BFGS relaxes the defect's forms to 0.015 eV/Å or for 150 steps, whichever comes first. Each hop is first relaxed halfway along, in up to 5 of the roomiest ways past the atoms in between. Only hops that may bear on a barrier, and a few more, get a band, by one of those ways. Another way gets one only if its middle lies below that band's top, so a lower way can be missed. A band starts with 5 to 9 images between its ends, and has springs of 1 eV/Å² and the improved tangent. FIRE moves it to 0.3 eV/Å or for 25 steps, and then, with its top image climbing and looser limits for the others, to 0.04 eV/Å or for 80 steps. A band that passes a resting place is split there. A top image that hasn't settled is then moved on its own, by BFGS. A hop is given up if its ends relax to other places, if over 0.12 eV/Å is left on its top image, or if an atom jumps over 2.2 Å between images. In a larger cell BFGS relaxes each form and saddle to 0.01 eV/Å or for 110 steps, with a saddle kept from moving along its unstable mode, or along its band if none is found. It counts as lost there if its fastest atom's distance to one of its 4 nearest neighbours changes by over 0.3 Å. Any band still running 120 minutes into the search is stopped, and so is any relaxation at 180 minutes.", "Fixed settings of the denser bands in PET-OMat: up to 12 hops that still have no saddle, and may decide the easiest path or the barrier that was asked for, get such bands from two starts, and keep the lower. Those have 7 to 35 images between their ends, whatever number the run has set, and springs of 5 eV/Å². FIRE moves them whole for up to 250 steps, and only then do their top images climb, by BFGS. They are given up 220 minutes into the search, and in this potential the search's other two limits on time are 180 minutes longer than usual.", "Fixed settings of DFT's correction of a hop: it takes up to 10 quasi-Newton steps, which start from the potential's force constants and move no atom over 0.2 Å. They end once the next is predicted to change the energy by under 0.02 eV, or 0.06 after the last that is allowed, and that change is added. A saddle whose first forces reach 0.15 eV/Å (rms) is also tested by a step off it, if any step is left.", "The remaining notes are on the crystal's structure and ground state.", "r²SCAN can give a metal moments that are too large, or that the real one lacks, and can choose the wrong order."], "caution": "Some of these results are doubtful; see the notes after them.", "values": {"barrier_in_all_three_directions_eV": 3.96, "hops_calculated_in_DFT": [{"between": "two B sites", "length_Å": 6.2, "saddle_above_the_lowest_form_eV": 3.96}, {"between": "two B sites", "length_Å": 5.45, "direction": "in the bc plane", "saddle_above_the_lowest_form_eV": 4.3}, {"between": "two B sites", "length_Å": 4.6, "direction": "along b", "saddle_above_the_lowest_form_eV": 4.45}], "neighbours_of_the_moving_atom": {"at_the_limiting_saddle": "2 Mn at 1.90 to 1.94 Å and 2 Al at 2.02 to 2.07 Å", "nearest_other_atom_there": "Al at 2.47 Å", "nearest_Mn_there_had_they_not_moved": "1.68 to 1.84 Å", "nearest_Mn_when_it_is_on_its_lattice_site": "6 at 2.20 Å"}, "size_correction_in_the_barrier_eV": -0.15, "by_the_learned_potential_alone": {"barrier_in_all_three_directions_eV": 3.23, "energies_along_the_limiting_hop_without_size_correction_eV": [0.0, 0.1, 0.7, 1.57, 2.3, 2.77, 3.08, 3.33, 3.48, 3.5, 3.48, 3.34, 3.33, 3.53, 3.62, 3.39, 3.06, 2.8, 2.73, 2.8, 3.05, 3.38, 3.62, 3.53, 3.32, 3.33, 3.47, 3.49, 3.48, 3.35, 3.1, 2.79, 2.3, 1.57, 0.7, 0.11, 0.0], "limiting_hop_bows_by_Å": 1.2}}, "structure": {"cell": {"a": 2.965, "b": 11.079, "c": 2.921}, "sites": [["Mn", "4i", 0, 0.1442, 0], ["Al", "2c", 0.5, 0, 0.5], ["B", "4j", 0, 0.2924, 0.5]], "relaxed_in": "r²SCAN", "starting_structure": "a measured one from the Crystallography Open Database"}, "ground_state": {"method": "r²SCAN", "program": "dft", "energy_above_hull_meV_per_atom": 0, "magnetic_order": "antiferromagnetic"}, "notes_on_the_results": {"notes": ["The path also needs 1 other kind of hop, with a lower saddle, which this calculation left to the potential. The search tries no hop longer than 6.3 Å, and the 3.96 eV hop is nearly that long, so it may have missed a lower path.", "In the potential, and before any correction for the cell's size, the limiting hop has a resting place on the way, 0.89 eV below the saddle.", "The supercell's net moment is 0.0 μB with the vacancy at rest, and 0.5 at the saddle. Each was started from one pattern of spins, and other states of the spins or orbitals, which weren't searched, could shift the barrier.", "On the potential's vacancy and saddle, r²SCAN found forces of 0.30 eV/Å (rms). Relaxing them in r²SCAN moved atoms by up to 0.23 Å. That took 2 steps for the vacancy and 2 steps for the saddle.", "Of 8 candidate hops, the potential has a finished band for each. With no correction for the cell's size, it has the limiting hop's top at 3.62 eV. The lowest hops that this calculation left to the potential are one of 1.75 Å in the ab plane, with its top at 0.49 eV; one of 2.92 Å along c, at 2.33 eV; one of 3.41 Å, at 3.33 eV.", "The easiest path, which crosses the crystal along a, takes 0.79 eV without a size correction, by a calculation that rests partly on structures which only the potential relaxed.", "The potential's own barrier is rough, as any over 3 eV is, since a potential learns few cells that are so squeezed. To the potential this lattice is stretched, with a mean tension of 10.6 GPa, which can shift its own values. PET-OMat takes no spins as input, and learned mostly from parallel ones.", "In the supercell the potential has 0.49 eV for the saddle that limits its own easiest path, and on the same structures, with no atom moved, a second potential, MACE-MPA-0, has 0.59 eV."]}, "run_times": {"this_property": ["The learned potential PET-OMat, relaxations and nudged elastic bands for a vacancy's hops, then single points of the smaller cell in MACE-MPA-0 (59 atoms, at least 8 paths, minima and saddles relaxed again with 239 atoms): 31 min on 16 vCPUs (Intel Xeon).", "The learned potential PET-OMat, finite-difference Hessian to precondition DFT's steps, 4 runs (59 atoms): 32 to 39 s each on 4 vCPUs (AMD EPYC), summing to 2.4 min.", "r²SCAN single point (59 atoms, 96 k-points, spin-polarised): 2.6 min on 16 vCPUs (AMD EPYC).", "r²SCAN single point, 15 runs (59 atoms, 96 k-points, spin-polarised): 74 s to 3.4 min each on 16 vCPUs (AMD EPYC), summing to 32 min.", "Together these used 18 vCPU-hours."]}}